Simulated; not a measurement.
{"formula": "BaCuF5", "space_group": "Imma", "property": "band gap", "method": {"name": "HSE06, without phonons or spin–orbit coupling", "program": "dft", "known_error": "In our tests on 44 magnetic insulators of 3d metals, HSE06 missed the measured gap, mostly an edge of absorption, by 0.7 eV on average, and was usually too wide."}, "notes": ["Excitations within a partly filled d shell can absorb light far below this gap.", "Coordinates of k are in the reciprocal axes of the conventional cell.", "The remaining notes are on the crystal's structure and ground state.", "r²SCAN can choose the wrong magnetic order, or give one to a crystal that really has none."], "structure": {"cell": {"a": 7.636, "b": 7.498, "c": 7.449}, "sites": [["Ba", "4e", 0, 0.25, 0.4646], ["Cu", "4a", 0, 0, 0], ["F", "4e", 0, 0.25, 0.0639], ["F", "8f", 0.245, 0, 0], ["F", "8h", 0, 0.0433, 0.7535]], "relaxed_in": "r²SCAN", "starting_structure": "a calculated one from the Alexandria database"}, "values": {"band_gap_eV": 3.48, "gap_type": "indirect", "valence_top_at": "zone-boundary point k = (1, 0, 0)", "conduction_bottom_at": "zone-boundary point k = (0, 0.5, 0.5)", "least_direct_gap_eV": 3.52, "least_direct_gap_at": "zone-boundary point k = (0.5, 0.5, 0.5)"}, "ground_state": {"method": "r²SCAN", "program": "dft", "energy_above_hull_meV_per_atom": 48, "band_gap_eV": 1.42, "magnetic_order": "antiferromagnetic"}, "notes_on_the_results": {"notes": ["The remaining notes are on the crystal's structure and ground state.", "Another structure of this formula, one built by analogy with a form of CuMgF₅, in space group P-1, lies 24 meV per atom below the crystal."]}, "run_times": {"this_property": ["HSE06 single point (14 atoms, 32 k-points, spin-polarised): 27 s on 16 vCPUs (AMD EPYC)."]}}